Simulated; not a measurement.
{"material": "amorphous SiO₂/largely crystalline HfO₂ with an oxide layer of 75% Ge and 25% Gd", "family": "dipole layers between amorphous silica and largely crystalline hafnia", "design": {"dopant": "Gd", "codopant": "Ge", "share": 75}, "added_cations_1e14_per_cm2": {"Gd": 1.81, "Ge": 5.44}, "method": "Learned potentials made this structure. NEP89 quenched the two films, and PET-MAD relaxed them, and then, with every mass set to 25 u, melted the middle of the stack at 5000 K, held it at 3200 K for 4.5 ps, cooled it to 1400 K in 9 ps and then to 100 K, and relaxed it. r²SCAN in VASP at 420 eV (PAW, Γ point, dipole correction) then relaxed it for up to 12 steps, towards 0.12 eV/Å. Atoms tagged 0 stayed where the potentials put them, and those tagged 2 moved as one body. A threshold shift is the vacuum step of a blank, which is the same stack with a layer of HfO₂, less this stack's. The learned potential is poor for open 4f shells, so it melted Y in place of Gd, and only the DFT relaxation tells the two apart. There Gd is trivalent, with its 4f electrons held in the core, so their levels are left out of the gap. Our DFT code has no PAW file of Eu, Gd or Yb with 4f in the core, so VASP calculated these cells. The undoped ones are our DFT code's.", "check_against_measurements": "This method missed its check: for six elements, differences between mean shifts were 0.32 V off, where 0.25 was allowed and predicting no change gives 0.44. That supports a large change's direction, and not its size. The other quantities are unchecked. Measured with Gd alone, in other stacks: about −0.35 V from a cap of unknown dose, though +0.11 V without the gate's silicon overlayer (Caraveo-Frescas et al., Applied Physics Letters, 2012). No measured shift was compared for Ge.", "limits": "There is no silicon channel, gate metal or fixed charge, and the layer was put at the interface by hand. The potentials have no explicit long-range electrostatics. PET-MAD's energies favour large dipoles more than r²SCAN's do, so it probably exaggerates differences between layers. The slab's free faces can set its gap. The melt's height is fixed by an assumed volume for each oxide, which the added thickness mostly repeats.", "note": "This is one small glass. Its step scatters from glass to glass by 0.6 to 1.2 V, depending on the layer, so only the mean of many is a prediction. A state's shares are of its weight inside VASP's PAW spheres, and another division would give other shares.", "zero_of_the_shifts": "The blank only adds HfO₂ to HfO₂, which should shift nothing, yet its vacuum step lies 0.26 ± 0.05 V from that of the stack with no layer, for an unknown cause. So the zero of these shifts is unsure by about that much, and those from the blank were mostly more negative than the measured ones. This layer's mean shift is negative from the blank and positive from the stack with no layer, so the calculation doesn't show which way it moves a threshold.", "threshold_shift_of_all_cells_V": {"mean": -0.176, "standard_error": 0.08, "cells": 125, "mean_from_the_stack_with_no_layer": 0.092}, "r2SCAN": {"vacuum_step_hafnia_less_silica_eV": -2.248, "slab_gap_eV": 3.199, "highest_filled_state_shares": {"O": 0.99, "Si": 0.01, "Hf": 0.0, "Ge": 0.0, "Gd": 0.0}, "lowest_empty_state_shares": {"O": 0.43, "Si": 0.0, "Hf": 0.23, "Ge": 0.29, "Gd": 0.05}, "threshold_shift_V": 0.66, "largest_force_left_eV_per_angstrom": 0.077, "dopants": {"Gd": {"effective_coordination_number": 4.75, "oxygen_bond_angstrom": 2.273, "share_of_its_oxygens_on_Si": 0.4, "share_of_its_oxygens_on_Hf": 0.4}, "Ge": {"effective_coordination_number": 3.91, "oxygen_bond_angstrom": 1.767, "share_of_its_oxygens_on_Si": 0.11, "share_of_its_oxygens_on_Hf": 0.58}}, "Si_O_Si_bridges": 46, "oxygens_on_one_Si": 5, "O_O_bonds": 0}, "structure_from_the_learned_potentials": {"cell_angstrom": [10.5, 10.5, 29.0], "elements": "O Si O O Si O O O O O O O Si Si O O Si Si O O Si O O O O O O Si Si O Si Si O Si Si Si O Si O O O Si Si O O O O O Si Si O O Si Si O O O O O O Si O O O O Si O O O O Si O O O O Hf O O Hf O O O O O O O Hf O O O O O O Hf O O O O Hf O O O Hf Hf O O Hf Hf O O O O O O O O Hf O Hf O Hf Hf O Hf O Hf O Hf O Hf Hf O Hf O O Hf O Hf Hf O O Hf O Hf O O O O O Ge O O O O Ge Ge O Ge Gd O O O Ge O Ge O Gd", "tags": "11101010001001110000010010011111101100010101111100010010000101001011001012222211221111222121212211221211112221111112122212222121211121212221121111111111111111111111111", "positions_angstrom": [[0.484, 3.634, 12.376], [2.059, 8.364, 11.93], [4.384, 9.488, 18.014], [10.174, 3.996, 5.204], [4.852, 2.043, 11.395], [6.128, 1.006, 5.682], [5.888, 1.574, 10.222], [4.032, 7.667, 8.305], [0.287, 7.834, 7.52], [8.171, 8.088, 7.869], [6.194, 2.919, 14.492], [9.475, 1.37, 5.595], [5.433, 10.312, 6.576], [3.334, 3.971, 9.551], [9.856, 8.508, 9.838], [9.112, 10.414, 11.496], [9.619, 8.668, 8.269], [2.504, 10.096, 6.837], [2.319, 4.42, 5.582], [2.261, 8.677, 6.035], [0.765, 8.012, 5.975], [6.846, 7.148, 9.886], [1.303, 0.606, 6.464], [10.314, 9.224, 5.364], [8.33, 7.917, 11.892], [5.412, 8.695, 6.258], [7.575, 3.194, 5.506], [3.134, 6.154, 13.936], [4.68, 9.637, 11.736], [4.237, 5.131, 10.341], [6.84, 7.398, 11.474], [9.026, 1.358, 10.718], [9.905, 4.264, 9.894], [4.936, 7.294, 7.001], [4.995, 4.962, 11.758], [0.495, 3.411, 10.765], [6.409, 2.52, 7.808], [6.594, 1.3, 8.869], [6.242, 6.45, 7.448], [1.801, 4.047, 10.021], [8.523, 5.543, 8.428], [9.558, 8.888, 11.375], [10.264, 0.127, 6.248], [8.164, 1.158, 9.345], [1.742, 5.503, 14.594], [3.162, 9.491, 12.36], [6.328, 5.906, 12.026], [5.719, 8.412, 12.074], [9.132, 2.937, 5.912], [0.816, 5.0, 5.836], [6.099, 10.469, 8.059], [2.339, 8.01, 10.364], [6.217, 2.586, 6.183], [9.75, 4.507, 8.301], [2.469, 7.154, 12.891], [9.269, 3.171, 7.516], [0.504, 5.069, 7.434], [4.152, 6.164, 6.124], [0.719, 6.55, 5.272], [4.474, 9.52, 10.133], [3.755, 4.588, 6.355], [4.009, 5.115, 13.044], [2.544, 9.824, 8.43], [3.454, 4.271, 7.919], [0.477, 8.661, 12.162], [7.463, 6.754, 8.441], [5.717, 3.495, 11.824], [8.387, 2.404, 11.739], [3.888, 0.28, 6.435], [4.923, 3.544, 5.856], [3.342, 8.728, 9.301], [9.679, 10.195, 7.711], [1.796, 0.163, 18.858], [2.723, 2.303, 21.776], [10.498, 2.295, 21.971], [4.128, 7.544, 22.266], [2.756, 0.546, 23.727], [8.007, 0.547, 23.728], [10.195, 4.034, 18.287], [7.976, 8.81, 14.634], [10.491, 5.791, 21.975], [8.001, 4.046, 23.742], [8.959, 2.012, 17.849], [6.592, 3.929, 20.03], [3.834, 5.558, 17.98], [1.284, 1.571, 16.316], [9.374, 4.042, 22.267], [2.752, 4.043, 23.737], [0.317, 0.54, 23.786], [4.047, 6.688, 15.145], [2.715, 5.789, 21.779], [1.205, 4.889, 19.258], [7.965, 5.789, 21.781], [7.885, 5.655, 19.544], [7.974, 2.305, 21.781], [10.498, 9.29, 21.968], [3.891, 0.622, 20.184], [4.011, 7.549, 20.175], [1.465, 2.294, 23.359], [8.004, 7.542, 23.732], [9.635, 6.183, 18.345], [5.563, 7.549, 23.796], [3.14, 9.294, 19.58], [7.458, 2.948, 16.308], [3.753, 2.567, 10.244], [9.148, 3.945, 20.112], [4.128, 4.046, 22.266], [6.716, 2.297, 23.363], [5.244, 9.294, 21.975], [7.409, 9.321, 17.579], [6.203, 6.071, 18.594], [6.23, 2.269, 18.066], [8.611, 7.533, 20.159], [3.747, 3.969, 20.113], [7.077, 0.783, 16.036], [0.313, 7.543, 23.791], [5.196, 4.056, 18.593], [5.567, 0.546, 23.789], [9.379, 7.54, 22.264], [5.56, 4.046, 23.795], [8.228, 9.414, 19.595], [4.133, 0.548, 22.263], [2.752, 7.542, 23.734], [6.711, 5.795, 23.367], [5.249, 2.298, 21.974], [7.776, 2.284, 19.611], [5.241, 5.797, 21.98], [0.065, 0.657, 17.879], [2.722, 9.293, 21.778], [2.772, 5.923, 19.643], [5.344, 6.246, 16.628], [9.985, 9.124, 18.434], [1.464, 9.29, 23.359], [5.713, 4.308, 16.573], [7.974, 9.293, 21.779], [2.542, 2.104, 19.71], [0.31, 4.041, 23.793], [9.384, 0.542, 22.261], [6.714, 9.294, 23.361], [3.555, 2.549, 17.998], [9.27, 0.594, 20.051], [1.46, 5.79, 23.363], [5.235, 0.556, 12.208], [5.851, 0.242, 17.701], [8.546, 5.8, 13.661], [0.35, 4.504, 16.396], [8.882, 3.14, 14.928], [3.08, 3.21, 15.142], [1.546, 7.725, 19.629], [0.26, 7.531, 18.448], [7.077, 6.681, 15.909], [6.738, 0.35, 19.546], [9.797, 10.452, 16.144], [3.784, 2.311, 12.787], [0.744, 6.153, 15.913], [2.953, 2.01, 16.444], [4.359, 1.131, 15.765], [8.362, 7.054, 14.794], [0.634, 3.305, 14.462], [0.083, 1.855, 10.423], [8.122, 4.282, 17.788], [1.47, 7.134, 17.165], [4.536, 2.392, 14.339], [0.76, 2.389, 18.877], [8.195, 9.885, 15.978], [9.953, 7.247, 15.55], [7.732, 3.861, 13.022]]}, "structure_after_r2SCAN": {"cell_angstrom": [10.5, 10.5, 29.0], "elements": "O Si O O Si O O O O O O O Si Si O O Si Si O O Si O O O O O O Si Si O Si Si O Si Si Si O Si O O O Si Si O O O O O Si Si O O Si Si O O O O O O Si O O O O Si O O O O Si O O O O Hf O O Hf O O O O O O O Hf O O O O O O Hf O O O O Hf O O O Hf Hf O O Hf Hf O O O O O O O O Hf O Hf O Hf Hf O Hf O Hf O Hf O Hf Hf O Hf O O Hf O Hf Hf O O Hf O Hf O O O O O Ge O O O O Ge Ge O Ge Gd O O O Ge O Ge O Gd", "tags": "11101010001001110000010010011111101100010101111100010010000101001011001012222211221111222121212211221211112221111112122212222121211121212221121111111111111111111111111", "positions_angstrom": [[0.453, 3.581, 12.333], [2.036, 8.314, 11.92], [4.28, 9.338, 17.899], [10.174, 3.996, 5.204], [4.816, 2.005, 11.342], [6.128, 1.006, 5.682], [5.916, 1.494, 10.254], [4.032, 7.667, 8.305], [0.287, 7.834, 7.52], [8.171, 8.088, 7.869], [6.095, 2.776, 14.42], [9.475, 1.37, 5.595], [5.433, 10.312, 6.576], [3.326, 3.948, 9.519], [9.85, 8.466, 9.836], [9.118, 10.367, 11.468], [9.619, 8.668, 8.269], [2.504, 10.096, 6.837], [2.319, 4.42, 5.582], [2.261, 8.677, 6.035], [0.765, 8.012, 5.975], [6.83, 7.134, 9.885], [1.303, 0.606, 6.464], [10.314, 9.224, 5.364], [8.313, 7.87, 11.89], [5.412, 8.695, 6.258], [7.575, 3.194, 5.506], [3.055, 6.058, 13.894], [4.652, 9.609, 11.758], [4.202, 5.111, 10.332], [6.814, 7.376, 11.469], [9.044, 1.302, 10.677], [9.905, 4.235, 9.885], [4.936, 7.294, 7.001], [4.957, 4.932, 11.74], [0.488, 3.361, 10.729], [6.409, 2.52, 7.808], [6.594, 1.3, 8.869], [6.242, 6.45, 7.448], [1.807, 3.985, 10.022], [8.523, 5.543, 8.428], [9.546, 8.833, 11.37], [10.264, 0.127, 6.248], [8.168, 1.142, 9.317], [1.659, 5.383, 14.509], [3.136, 9.435, 12.386], [6.28, 5.887, 12.017], [5.702, 8.392, 12.083], [9.132, 2.937, 5.912], [0.816, 5.0, 5.836], [6.099, 10.469, 8.059], [2.323, 7.996, 10.351], [6.217, 2.586, 6.183], [9.75, 4.507, 8.301], [2.434, 7.076, 12.846], [9.269, 3.171, 7.516], [0.504, 5.069, 7.434], [4.152, 6.164, 6.124], [0.719, 6.55, 5.272], [4.446, 9.513, 10.158], [3.755, 4.588, 6.355], [3.978, 5.042, 13.031], [2.544, 9.824, 8.43], [3.454, 4.271, 7.919], [0.458, 8.616, 12.172], [7.463, 6.754, 8.441], [5.668, 3.459, 11.784], [8.415, 2.34, 11.71], [3.888, 0.28, 6.435], [4.923, 3.544, 5.856], [3.331, 8.721, 9.297], [9.679, 10.195, 7.711], [1.685, -0.022, 18.78], [2.609, 2.102, 21.632], [10.383, 2.093, 21.826], [4.013, 7.343, 22.122], [2.641, 0.345, 23.582], [7.893, 0.345, 23.583], [10.093, 3.846, 18.177], [7.912, 8.7, 14.522], [10.377, 5.59, 21.831], [7.887, 3.844, 23.597], [8.871, 1.86, 17.768], [6.5, 3.742, 19.908], [3.747, 5.366, 17.876], [1.199, 1.367, 16.261], [9.26, 3.84, 22.122], [2.637, 3.842, 23.592], [0.202, 0.338, 23.641], [3.93, 6.588, 15.131], [2.6, 5.588, 21.634], [1.104, 4.712, 19.119], [7.85, 5.588, 21.636], [7.783, 5.459, 19.416], [7.86, 2.104, 21.636], [10.384, 9.088, 21.823], [3.79, 0.414, 20.065], [3.896, 7.36, 20.042], [1.351, 2.093, 23.214], [7.89, 7.341, 23.587], [9.534, 5.979, 18.269], [5.448, 7.348, 23.652], [3.032, 9.103, 19.45], [7.343, 2.798, 16.206], [3.79, 2.522, 10.13], [9.051, 3.752, 19.994], [4.013, 3.844, 22.121], [6.602, 2.096, 23.219], [5.13, 9.093, 21.83], [7.297, 9.178, 17.463], [6.103, 5.887, 18.496], [6.139, 2.107, 17.954], [8.488, 7.343, 20.026], [3.647, 3.773, 19.987], [6.979, 0.658, 15.943], [0.198, 7.341, 23.646], [5.105, 3.88, 18.483], [5.453, 0.344, 23.644], [9.265, 7.339, 22.119], [5.446, 3.844, 23.65], [8.109, 9.218, 19.462], [4.019, 0.346, 22.118], [2.638, 7.341, 23.589], [6.597, 5.593, 23.222], [5.134, 2.097, 21.829], [7.669, 2.096, 19.486], [5.126, 5.596, 21.835], [-0.042, 0.487, 17.818], [2.607, 9.092, 21.633], [2.657, 5.738, 19.507], [5.248, 6.091, 16.554], [9.87, 8.942, 18.344], [1.35, 9.088, 23.214], [5.632, 4.166, 16.48], [7.859, 9.091, 21.634], [2.453, 1.899, 19.581], [0.196, 3.84, 23.648], [9.27, 0.34, 22.116], [6.6, 9.093, 23.216], [3.495, 2.318, 17.896], [9.16, 0.392, 19.921], [1.346, 5.588, 23.218], [5.187, 0.54, 12.244], [5.743, 0.096, 17.586], [8.55, 5.702, 13.627], [0.247, 4.357, 16.305], [8.778, 3.003, 14.878], [2.994, 3.037, 15.07], [1.437, 7.538, 19.548], [0.144, 7.345, 18.36], [6.946, 6.595, 15.804], [6.643, 0.18, 19.415], [9.699, 10.324, 16.081], [3.684, 2.28, 12.669], [0.657, 6.008, 15.831], [2.868, 1.803, 16.336], [4.278, 0.939, 15.636], [8.29, 6.95, 14.747], [0.534, 3.116, 14.384], [0.097, 1.799, 10.386], [8.024, 4.116, 17.69], [1.393, 6.956, 17.109], [4.445, 2.233, 14.226], [0.673, 2.214, 18.778], [8.098, 9.767, 15.878], [9.849, 7.125, 15.576], [7.667, 3.787, 12.964]]}, "run_times": ["melt and quench of 2 cells with the learned potential PET-MAD, 64 runs (167 atoms): 2,115 to 6,260 s each on 4 vCPUs (AMD EPYC, Intel Xeon).", "r²SCAN relaxation in VASP, 127 runs (167 atoms): 898 to 16,058 s each on 16 vCPUs (AMD EPYC, Intel Xeon).", "HSE06 single point in VASP, 4 runs (167 atoms): 1,691 to 2,529 s each on 16 vCPUs (AMD EPYC).", "r²SCAN relaxation in VASP, with no result as it passed its time limit: 24,004 s on 16 vCPUs (AMD EPYC)."]}